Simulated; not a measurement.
{"formula": "Cs2PbI4", "space_group": "C2/m", "property": "effective masses", "method": {"name": "r²SCAN+rVV10 without spin–orbit coupling or phonons, as the bare bands' conductivity masses, averaged over each edge's carriers at 300 K", "program": "The DFT code and BoltzTraP2 26.3.1", "known_error": "Without spin–orbit coupling, masses in compounds of Tl, Pb, Bi, Po or At can be far off, and in our tests on two lead chalcogenides were about four times the measured ones or more."}, "notes": ["A carrier's mass is the harmonic mean over directions.", "The distance to the next band is the least at one k-point, among the states within 0.1 eV of the edge.", "Spin–orbit coupling on its heavy atoms can change the masses markedly.", "Coordinates of k are in the reciprocal axes of the conventional cell.", "The remaining notes are on the crystal's structure and ground state.", "Without spin–orbit coupling, the gap in r²SCAN+rVV10 of a halide of Tl or Pb is typically about 10% too narrow.", "With spin–orbit coupling a gap in r²SCAN+rVV10 is usually too narrow, so it needn't be nearer the real one than the gap without."], "structure": {"cell": {"a": 14.594, "b": 4.865, "c": 10.219, "beta": 115.31}, "sites": [["Cs", "4i", 0.3429, 0, 0.3313], ["Pb", "2a", 0, 0, 0], ["I", "4i", 0.0642, 0, 0.3434], ["I", "4i", 0.3416, 0, 0.9491]], "relaxed_in": "r²SCAN+rVV10", "starting_structure": "a calculated one from the Alexandria database"}, "values": {"electron_mass_mₑ": 0.57, "electron_masses_by_direction_mₑ": {"along b": 0.23, "along a": 1.1, "normal to the ab plane": 43}, "electron_density_of_states_mass_mₑ": 1.5, "effective_density_of_conduction_states_at_300_K_per_cm3": 4.6e+19, "conduction_bottom_at": "zone-boundary point k = (1, 0, 0)", "distance_to_the_next_conduction_band_eV": 0.85, "hole_mass_mₑ": 1.4, "hole_masses_by_direction_mₑ": {"along b": 0.86, "along a": 1.1, "normal to the ab plane": 21}, "hole_density_of_states_mass_mₑ": 4.3, "effective_density_of_valence_states_at_300_K_per_cm3": 2.3e+20, "valence_top_at": "near k = (0.05, 0.31, −0.24)", "distance_to_the_next_valence_band_eV": 0.17}, "ground_state": {"method": "r²SCAN+rVV10", "program": "dft", "energy_above_hull_meV_per_atom": 20, "magnetic_order": "none"}, "run_times": {"this_property": ["r²SCAN+rVV10 single point with band energies, 3 runs (7 atoms, 30 k-points): from 11 s (bands at 1 k-point) to 24 s (bands at 52 k-points) on 4 vCPUs (Intel Xeon), summing to 59 s.", "r²SCAN+rVV10 single point with band energies, 4 runs (7 atoms, 30 k-points): from 14 s (bands at 263 k-points) to 35 s (bands at 320 k-points) on 16 vCPUs (Intel Xeon), summing to 92 s.", "BoltzTraP2, band interpolation and Boltzmann transport (7 atoms, 4 bands, 612 irreducible k-points): 29 s on 4 vCPUs (AMD EPYC).", "Together these used 30 vCPU-minutes."]}}